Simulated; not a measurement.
{"material": "amorphous SiO₂/largely crystalline HfO₂ with an oxide layer of 50% Ce and 50% Ti", "family": "dipole layers between amorphous silica and largely crystalline hafnia", "design": {"dopant": "Ti", "codopant": "Ce", "share": 50}, "added_cations_1e14_per_cm2": {"Ce": 3.63, "Ti": 3.63}, "method": "Learned potentials made this structure. NEP89 quenched the two films, and PET-MAD relaxed them, and then, with every mass set to 25 u, melted the middle of the stack at 5000 K, held it at 3200 K for 4.5 ps, cooled it to 1400 K in 9 ps and then to 100 K, and relaxed it. r²SCAN at 500 eV (PAW, Γ point, dipole correction) then relaxed it for up to 12 steps, towards 0.12 eV/Å. Atoms tagged 0 stayed where the potentials put them, and those tagged 2 moved as one body. The undoped stacks' and crystalline oxides' values were calculated beforehand in the DFT code, with the same PAW files. A threshold shift is the vacuum step of a blank, which is the same stack with a layer of HfO₂, less this stack's.", "check_against_measurements": "This method missed its check: for six elements, differences between mean shifts were 0.32 V off, where 0.25 was allowed and predicting no change gives 0.44. That supports a large change's direction, and not its size. The other quantities are unchecked. No measured shift was compared for Ce. Measured with Ti alone, in other stacks: about +0.25 V for 1 nm of its oxide (Maeng et al., Applied Physics Letters 96, 082905, 2010).", "limits": "There is no silicon channel, gate metal or fixed charge, and the layer was put at the interface by hand. The potentials have no explicit long-range electrostatics. PET-MAD's energies favour large dipoles more than r²SCAN's do, so it probably exaggerates differences between layers. The slab's free faces can set its gap. The melt's height is fixed by an assumed volume for each oxide, which the added thickness mostly repeats.", "note": "This is one small glass. Its step scatters from glass to glass by 0.6 to 1.2 V, depending on the layer, so only the mean of many is a prediction. A state's shares are as the DFT code divides it among the atoms, and another division would give other shares.", "zero_of_the_shifts": "The blank only adds HfO₂ to HfO₂, which should shift nothing, yet its vacuum step lies 0.26 ± 0.05 V from that of the stack with no layer, for an unknown cause. So the zero of these shifts is unsure by about that much, and those from the blank were mostly more negative than the measured ones.", "threshold_shift_of_all_cells_V": {"mean": -0.348, "standard_error": 0.055, "cells": 124, "mean_from_the_stack_with_no_layer": -0.085}, "r2SCAN": {"vacuum_step_hafnia_less_silica_eV": -1.124, "slab_gap_eV": 1.306, "highest_filled_state_shares": {"Si": 0.0, "O": 0.93, "Hf": 0.06, "Ce": 0.0, "Ti": 0.0}, "lowest_empty_state_shares": {"Si": 0.0, "O": 0.04, "Hf": 0.0, "Ce": 0.96, "Ti": 0.0}, "threshold_shift_V": -0.742, "largest_force_left_eV_per_angstrom": 0.08, "dopants": {"Ce": {"effective_coordination_number": 4.5, "oxygen_bond_angstrom": 2.186, "share_of_its_oxygens_on_Si": 0.56, "share_of_its_oxygens_on_Hf": 0.5}, "Ti": {"effective_coordination_number": 4.48, "oxygen_bond_angstrom": 1.895, "share_of_its_oxygens_on_Si": 0.35, "share_of_its_oxygens_on_Hf": 0.59}}, "Si_O_Si_bridges": 40, "oxygens_on_one_Si": 16, "O_O_bonds": 0}, "structure_from_the_learned_potentials": {"cell_angstrom": [10.5, 10.5, 29.0], "elements": "Si O O O O Si O Si O O O O O O O O Si O O O O Si Si O Si Si Si Si O O O O O O O O O Si O O O Si Si O O O Si O Si Si Si Si O O Si O O O O O O O Si Si O O Si Si O Si O O O O O O O Hf O O O O O O Hf Hf Hf Hf Hf Hf Hf O O Hf Hf Hf Hf Hf Hf Hf Hf Hf Hf O O O O O Hf O O O Hf O O Hf O O O O O O O O O O O O O Hf O O Hf O O O O O Hf O O O O O Ce O Ce O Ti O O O Ti Ti O O Ce O O O O O Ti Ce O O O O", "tags": "000001100110010111111111100010001000000110111110011101001001010011111110221112121112121112222121111112212212211121221112221222122211222211122112111111111111111111111111", "positions_angstrom": [[9.438, 1.567, 7.218], [3.667, 6.087, 7.377], [10.252, 8.343, 5.597], [7.912, 2.169, 7.37], [0.241, 3.894, 8.499], [9.679, 9.045, 11.721], [2.506, 6.179, 16.838], [0.986, 3.529, 7.125], [6.335, 0.138, 7.132], [7.097, 5.879, 11.145], [4.525, 1.402, 11.243], [3.45, 8.221, 8.9], [4.907, 9.695, 5.24], [0.894, 1.892, 10.945], [9.073, 8.654, 8.096], [8.276, 4.502, 15.37], [8.229, 5.427, 13.985], [7.239, 7.915, 9.605], [0.832, 5.319, 10.603], [5.213, 3.822, 15.251], [0.568, 3.51, 12.953], [6.216, 7.086, 10.558], [7.958, 0.558, 12.769], [9.298, 6.635, 13.921], [10.136, 4.933, 9.582], [6.342, 1.71, 7.487], [2.511, 9.424, 8.31], [1.383, 8.343, 5.8], [0.239, 8.665, 12.855], [2.467, 2.821, 7.248], [5.47, 8.047, 7.18], [5.261, 2.635, 6.671], [7.04, 0.959, 11.501], [9.355, 0.16, 6.437], [1.267, 4.969, 6.451], [10.402, 2.577, 6.362], [9.43, 6.233, 8.837], [3.481, 10.419, 5.652], [10.253, 1.352, 8.612], [1.837, 10.364, 9.438], [5.184, 6.468, 9.452], [2.72, 5.62, 6.13], [3.859, 3.056, 14.841], [8.899, 4.113, 10.281], [5.981, 1.773, 9.076], [5.579, 7.91, 11.781], [0.314, 1.988, 12.519], [7.583, 8.795, 5.852], [6.082, 9.27, 6.317], [5.976, 1.876, 10.692], [1.756, 4.832, 16.447], [8.804, 7.635, 9.304], [2.229, 6.995, 5.367], [10.088, 10.239, 10.722], [9.071, 9.065, 6.508], [2.196, 9.582, 5.082], [0.231, 1.419, 18.615], [1.453, 8.596, 7.407], [3.56, 4.339, 5.464], [7.236, 0.585, 14.219], [3.37, 10.364, 7.292], [9.532, 7.799, 10.735], [4.518, 7.212, 8.189], [3.714, 2.834, 6.151], [9.286, 1.509, 12.742], [8.276, 4.359, 12.787], [0.212, 7.474, 13.981], [7.669, 4.392, 11.289], [1.324, 0.964, 13.292], [0.516, 0.727, 9.875], [6.42, 3.397, 11.065], [3.457, 1.497, 5.221], [0.274, 9.771, 21.892], [3.778, 1.998, 22.1], [3.637, 8.718, 17.926], [0.05, 6.318, 18.174], [8.866, 0.45, 19.633], [7.277, 0.525, 23.48], [5.444, 3.714, 20.229], [7.273, 9.771, 21.893], [5.429, 0.709, 19.899], [1.837, 5.858, 19.968], [1.968, 3.345, 20.233], [5.525, 6.932, 23.911], [7.467, 4.42, 19.741], [3.776, 0.524, 23.479], [8.811, 1.872, 18.138], [7.099, 10.056, 19.858], [2.053, 7.216, 18.531], [2.025, 8.362, 22.376], [9.026, 3.116, 22.396], [9.024, 4.49, 23.865], [2.027, 1.675, 23.916], [8.746, 7.302, 18.797], [5.526, 8.362, 22.376], [0.275, 10.136, 19.808], [3.761, 10.081, 16.111], [5.555, 2.249, 18.415], [5.529, 7.519, 18.151], [3.587, 4.623, 19.841], [3.782, 9.935, 19.689], [7.275, 5.782, 23.49], [3.775, 5.782, 23.49], [5.428, 8.635, 20.173], [9.025, 6.931, 23.911], [5.524, 9.736, 23.843], [3.83, 3.365, 18.266], [2.023, 4.49, 23.865], [5.526, 3.114, 22.397], [6.435, 4.083, 17.654], [7.283, 2.401, 19.366], [2.158, 0.581, 19.802], [0.275, 5.781, 23.489], [0.424, 5.126, 15.591], [3.773, 4.522, 21.911], [0.276, 0.525, 23.479], [6.954, 1.059, 17.347], [3.431, 3.071, 13.284], [6.842, 6.338, 19.131], [0.274, 4.523, 21.909], [5.525, 4.49, 23.864], [7.276, 4.524, 21.91], [2.003, 8.607, 20.143], [0.276, 2.0, 22.1], [9.028, 9.734, 23.844], [2.024, 6.931, 23.909], [7.238, 8.79, 18.312], [3.776, 7.246, 22.094], [0.274, 7.245, 22.092], [9.026, 8.361, 22.376], [9.047, 5.79, 20.105], [9.239, 3.297, 20.358], [2.027, 3.114, 22.396], [9.026, 1.674, 23.918], [7.275, 7.245, 22.093], [7.277, 2.0, 22.102], [9.095, 3.953, 18.024], [5.694, 9.38, 16.06], [0.204, 4.607, 19.693], [5.528, 1.674, 23.918], [2.026, 9.737, 23.844], [4.071, 0.765, 17.842], [9.078, 8.616, 20.308], [3.771, 9.77, 21.891], [2.126, 1.974, 17.99], [8.262, 6.491, 16.933], [5.024, 7.427, 13.834], [4.036, 6.416, 19.024], [9.486, 5.222, 16.732], [8.333, 9.5, 12.477], [1.191, 4.038, 17.791], [0.541, 8.231, 15.374], [7.4, 10.292, 15.904], [6.366, 4.988, 16.062], [8.65, 9.066, 15.805], [3.931, 5.986, 13.144], [2.031, 4.92, 12.351], [0.103, 8.954, 18.117], [2.62, 3.635, 15.745], [6.743, 6.034, 14.212], [5.401, 6.497, 16.418], [9.348, 0.78, 16.472], [10.449, 9.688, 16.38], [3.344, 0.742, 12.869], [1.377, 6.473, 13.503], [3.975, 1.43, 15.14], [3.659, 9.41, 14.164], [1.728, 0.021, 16.471]]}, "structure_after_r2SCAN": {"cell_angstrom": [10.5, 10.5, 29.0], "elements": "Si O O O O Si O Si O O O O O O O O Si O O O O Si Si O Si Si Si Si O O O O O O O O O Si O O O Si Si O O O Si O Si Si Si Si O O Si O O O O O O O Si Si O O Si Si O Si O O O O O O O Hf O O O O O O Hf Hf Hf Hf Hf Hf Hf O O Hf Hf Hf Hf Hf Hf Hf Hf Hf Hf O O O O O Hf O O O Hf O O Hf O O O O O O O O O O O O O Hf O O Hf O O O O O Hf O O O O O Ce O Ce O Ti O O O Ti Ti O O Ce O O O O O Ti Ce O O O O", "tags": "000001100110010111111111100010001000000110111110011101001001010011111110221112121112121112222121111112212212211121221112221222122211222211122112111111111111111111111111", "positions_angstrom": [[9.438, 1.567, 7.218], [3.667, 6.087, 7.377], [10.252, 8.343, 5.597], [7.912, 2.169, 7.37], [0.241, 3.894, 8.499], [9.719, 9.055, 11.684], [2.648, 6.392, 16.607], [0.986, 3.529, 7.125], [6.335, 0.138, 7.132], [7.06, 5.857, 11.1], [4.564, 1.348, 11.183], [3.45, 8.221, 8.9], [4.907, 9.695, 5.24], [0.895, 1.858, 10.969], [9.073, 8.654, 8.096], [8.452, 4.629, 15.183], [8.404, 5.57, 13.818], [7.228, 7.913, 9.592], [0.767, 5.283, 10.638], [5.448, 3.933, 15.0], [0.649, 3.484, 12.982], [6.204, 7.079, 10.533], [8.007, 0.53, 12.832], [9.572, 6.688, 13.705], [10.104, 4.918, 9.569], [6.342, 1.71, 7.487], [2.511, 9.424, 8.31], [1.383, 8.343, 5.8], [0.434, 8.728, 12.672], [2.467, 2.821, 7.248], [5.47, 8.047, 7.18], [5.261, 2.635, 6.671], [7.069, 0.91, 11.563], [9.355, 0.16, 6.437], [1.267, 4.969, 6.451], [10.402, 2.577, 6.362], [9.43, 6.233, 8.837], [3.481, 10.419, 5.652], [10.253, 1.352, 8.612], [1.828, 10.352, 9.446], [5.18, 6.45, 9.434], [2.72, 5.62, 6.13], [4.076, 3.159, 14.683], [8.838, 4.079, 10.176], [6.046, 1.763, 9.091], [5.539, 7.911, 11.742], [0.355, 1.967, 12.553], [7.583, 8.795, 5.852], [6.082, 9.27, 6.317], [6.039, 1.834, 10.704], [1.948, 5.01, 16.24], [8.796, 7.633, 9.297], [2.229, 6.995, 5.367], [10.008, 10.254, 10.654], [9.071, 9.065, 6.508], [2.196, 9.582, 5.082], [0.372, 1.531, 18.388], [1.453, 8.596, 7.407], [3.56, 4.339, 5.464], [7.288, 0.543, 14.289], [3.37, 10.364, 7.292], [9.5, 7.792, 10.738], [4.518, 7.212, 8.189], [3.714, 2.834, 6.151], [9.325, 1.501, 12.796], [8.396, 4.444, 12.673], [0.467, 7.566, 13.827], [7.667, 4.386, 11.239], [1.382, 0.962, 13.326], [0.505, 0.72, 9.871], [6.441, 3.35, 11.125], [3.457, 1.497, 5.221], [0.404, 9.946, 21.69], [3.909, 2.172, 21.898], [3.699, 8.877, 17.766], [0.175, 6.476, 17.925], [9.025, 0.65, 19.578], [7.408, 0.7, 23.279], [5.564, 3.908, 20.034], [7.403, 9.946, 21.692], [5.548, 0.907, 19.837], [1.962, 6.043, 19.764], [2.098, 3.526, 20.021], [5.655, 7.107, 23.71], [7.593, 4.636, 19.561], [3.907, 0.698, 23.277], [8.942, 2.02, 18.058], [7.232, 10.252, 19.627], [2.179, 7.397, 18.332], [2.156, 8.537, 22.174], [9.156, 3.29, 22.194], [9.154, 4.664, 23.663], [2.157, 1.85, 23.714], [8.89, 7.462, 18.572], [5.656, 8.537, 22.174], [0.416, 10.29, 19.631], [3.905, 10.191, 16.049], [5.676, 2.401, 18.347], [5.661, 7.737, 17.889], [3.717, 4.827, 19.639], [3.908, 10.112, 19.542], [7.405, 5.957, 23.289], [3.905, 5.957, 23.288], [5.581, 8.825, 19.91], [9.155, 7.106, 23.709], [5.654, 9.911, 23.641], [3.977, 3.532, 18.086], [2.154, 4.664, 23.663], [5.657, 3.289, 22.195], [6.598, 4.177, 17.465], [7.426, 2.623, 19.246], [2.286, 0.768, 19.648], [0.405, 5.956, 23.287], [0.608, 5.253, 15.375], [3.904, 4.697, 21.709], [0.407, 0.7, 23.277], [7.092, 1.037, 17.473], [3.555, 3.044, 13.148], [6.967, 6.528, 18.906], [0.405, 4.698, 21.708], [5.655, 4.665, 23.663], [7.406, 4.699, 21.708], [2.137, 8.779, 19.963], [0.406, 2.175, 21.899], [9.159, 9.909, 23.642], [2.154, 7.106, 23.708], [7.459, 8.96, 18.084], [3.906, 7.42, 21.892], [0.405, 7.42, 21.891], [9.156, 8.536, 22.174], [9.188, 5.962, 19.89], [9.4, 3.46, 20.144], [2.158, 3.289, 22.194], [9.157, 1.849, 23.716], [7.405, 7.42, 21.891], [7.408, 2.175, 21.9], [9.283, 4.069, 17.81], [5.787, 9.357, 16.188], [0.348, 4.773, 19.498], [5.659, 1.849, 23.716], [2.157, 9.912, 23.642], [4.217, 0.907, 17.744], [9.221, 8.765, 20.096], [3.901, 9.945, 21.689], [2.27, 2.146, 17.838], [8.338, 6.528, 16.753], [4.966, 7.293, 13.746], [4.166, 6.597, 18.792], [9.672, 5.345, 16.548], [8.438, 9.485, 12.558], [1.384, 4.226, 17.583], [0.718, 8.365, 15.211], [7.573, 10.254, 15.984], [6.582, 5.113, 15.922], [8.831, 9.071, 15.724], [4.113, 5.745, 12.889], [2.082, 4.895, 12.318], [0.273, 9.08, 17.945], [2.852, 3.86, 15.516], [6.949, 6.257, 14.056], [5.517, 6.567, 16.222], [9.382, 0.809, 16.393], [10.61, 9.814, 16.227], [3.411, 0.757, 12.84], [1.741, 6.666, 13.414], [4.141, 1.549, 15.074], [3.857, 9.471, 14.117], [1.881, 0.162, 16.338]]}, "run_times": ["melt and quench of 2 cells with the learned potential PET-MAD, 64 runs (168 atoms): 2,435 to 5,540 s each on 4 vCPUs (AMD EPYC, Intel Xeon).", "r²SCAN relaxation, 128 runs (168 atoms): 388 to 6,854 s each on 16 vCPUs (AMD EPYC, Intel Xeon).", "HSE06 single point, 3 runs (168 atoms): 588 to 840 s each on 16 vCPUs (AMD EPYC)."]}